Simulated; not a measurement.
{"formula": "PdSe2", "space_group": "P2_1/c", "property": "point defect", "of": {"defect": "Se vacancy"}, "method": {"name": "r²SCAN+rVV10 supercell at one k-point, searched from several starting structures in PBEsol, corrected for its size, and set against HSE06's band edges", "program": "VASP 6.6.1, with our DFT code for the band edges and the permittivity, and pydefect 0.10.1 for the correction", "known_error": "Seven anion vacancies' levels were 0.6 eV from measured ones on average; formation energies were 0.5 eV off for Schottky and Frenkel pairs, nearly all in halides, and a like calculation of neutral oxygen vacancies was 0.8 eV off."}, "notes": ["Charges from +2 to −4 were calculated, in a supercell of 48 atoms whose images lie 10.1 Å apart. There, at one mean-value k-point, away from Γ, VASP relaxed 21 defect structures with PBEsol, and then, with r²SCAN+rVV10, the best at each charge that the defect held. A relaxation stops, often at its first step in the second functional, once it is predicted to gain under 4 meV more in the first or 8 meV in the second, and that gain is counted. One that runs out of steps may have up to 50 meV left. The size correction (after Kumagai and Oba) uses a static permittivity of 9.0 to 18.1 by axis."], "caution": "Some of these results are doubtful; see the notes after them.", "structure": {"cell": {"a": 4.176, "b": 5.723, "c": 5.88, "beta": 110.62}, "sites": [["Pd", "2a", 0, 0, 0], ["Se", "4e", 0.191, 0.1098, 0.6658]], "relaxed_in": "r²SCAN+rVV10", "starting_structure": "a calculated one from the Alexandria database"}, "values": {"host_band_gap_eV": 1.04, "stable_charges": [0, -1, -2], "transition_levels": [{"charges": "0/-1", "above_valence_band_eV": 0.74, "below_conduction_band_eV": 0.3}, {"charges": "-1/-2", "above_valence_band_eV": 1.0, "below_conduction_band_eV": 0.04}], "formation_energy_with_fermi_level_at_valence_band_top_eV": {"+1": 2.32, "0": 1.94, "-1": 2.68, "-2": 3.68, "-3": 5.16}, "formation_energy_with_fermi_level_in_mid_gap_eV": 1.94, "growth_for_these_energies": {"favours_the_defect": "most", "chemical_potentials_from_elements_at_0_K_eV": {"Se": -0.18}, "in_equilibrium_with": ["solid PdSe from the Materials Project"]}, "opposite_growth": {"chemical_potentials_from_elements_at_0_K_eV": {"Se": 0.0}, "in_equilibrium_with": ["elemental Se"], "adds_to_formation_energy_eV": 0.18}, "unpaired_electrons": {"0": 0, "-1": 1, "-2": 0}, "capture_of_a_carrier": {"charge_before": -1, "captures": "hole", "zero_phonon_line_eV": 0.74, "relaxation_energy_eV": 0.05, "mean_phonon_energy_meV": null, "huang_rhys_factor": null, "classical_barrier_to_nonradiative_capture_eV": null, "emission_peak_if_radiative_eV": 0.69, "emission_width_at_300_K_eV": 0.12}}, "ground_state": {"method": "r²SCAN+rVV10", "program": "our DFT code", "energy_above_hull_meV_per_atom": 10, "magnetic_order": "none"}, "notes_on_the_results": {"notes": ["Aligned by the mean electrostatic potential, HSE06's valence-band top lies 0.43 eV below r²SCAN+rVV10's, and its conduction-band bottom 0.19 eV above r²SCAN+rVV10's, whose gap is 0.42 eV with the supercell's settings. Unless it is said below, a deep level stays put while those edges move, so its depth changes by that edge's shift.", "No positive state was found to be stable in the gap (though the crossing (+1/0) lies only 0.38 eV inside the valence band).", "At a charge of 0, its nearest Se (at first 2.40 Å away) moves about 0.75 Å inwards, and its 2 nearest Pd (at first 2.45 Å away) move by up to 0.3 Å outwards and 0.1 Å inwards. At a charge of −1, with one unpaired electron and 32% of the atoms' spin on one Pd, its nearest Se (at first 2.40 Å away) moves about 0.75 Å inwards, and its 2 nearest Pd (at first 2.45 Å away) move by up to 0.3 Å outwards and 0.1 Å inwards. At a charge of −2, its nearest Se (at first 2.40 Å away) moves about 0.65 Å inwards, and its 2 nearest Pd (at first 2.45 Å away) move about 0.1 Å outwards.", "At a charge of −1 the defect can capture a hole from the valence-band top, which frees 0.74 eV. The atoms then move, by 1.9 amu^½ Å in mass-weighted distance, and give 0.05 eV to phonons, so the emission peaks at 0.69 eV. They relax too little within the cell for the phonons' energy to be told from noise, but by a classical estimate the band is 0.12 eV wide at half its height at 300 K. As it came, that energy is 18 meV, for a Huang–Rhys factor of 2.9, which is only for information. The two states' parabolas cross 2.2 eV up, which is the classical barrier to capture without light. Any error in HSE06's gap passes into these energies. With so little relaxation the barrier can't be told from noise either. In our tests in GaN, this method's emission peaks were 0.15 to 0.9 eV too low.", "That near the conduction-band bottom, and at so high a charge, (−1/−2) may not lie in the gap at all, given the error of the correction for the cell's size.", "With the Fermi level at the valence-band top, the formation energy is 6.83 eV at a charge of −4. By these runs that charge is never stable, and in a larger cell the defect may not keep it.", "At a charge of +1 and −3, where it isn't stable, the last carriers may be the band's own, which only so small a cell holds near the defect. The level (−1/−2) lies inside r²SCAN's own conduction band, and would leave the gap if it moved with that edge to HSE06's. The depth of the level (−1/−2) is nearly all the valence-band top's move to HSE06's and the size correction, so it may in truth be shallow.", "The remaining notes are on the crystal's structure and ground state.", "The crystal lies 10 meV per atom above another structure of this formula, one built by analogy with a form of PtSe₂, in space group P-3m1.", "In r²SCAN+rVV10, a gap as narrow as this crystal's is often half the real one, or less."]}, "run_times": {"this_property": ["Our DFT code, r²SCAN single point, 2 runs (6 atoms): 7 s (72 k-points) and 16 s (320 k-points) on 4 vCPUs (AMD EPYC).", "Our DFT code, r²SCAN single point with band energies (6 atoms, 162 k-points, bands at 277 k-points): 10 s on 16 vCPUs (AMD EPYC).", "Our DFT code, r²SCAN single point with band energies, 2 runs (6 atoms, 162 k-points): 10 s (bands at 15 k-points) and 12 s (bands at 44 k-points) on 4 vCPUs (AMD EPYC).", "Our DFT code, HSE06 single point with band energies (6 atoms, 126 k-points, bands at 8 k-points): 2.4 min on 16 vCPUs (Intel Xeon).", "Our DFT code, r²SCAN single point with band energies (6 atoms, 160 k-points, bands at 4 k-points): 16 s on 4 vCPUs (Intel Xeon).", "Our DFT code, r²SCAN DFPT Γ-point phonons, permittivity and Born charges with their ground state (6 atoms, 320 k-points, further k-points of its own for the field's response): 1.8 min on 16 vCPUs (Intel Xeon).", "pydefect, finite-size charge corrections, 25 runs: 2 to 4 s each on 4 vCPUs, summing to 56 s.", "Its runs, timed or not, include those on the perfect crystal, and any on an element, but not those behind its hull of competing phases."]}}